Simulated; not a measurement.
{"formula": "CsBr", "space_group": "Pm-3m", "property": "the elastic constants, and the bulk, shear and Young's moduli", "method": {"name": "small strains, starting from the crystal as relaxed in vdW-DF-cx", "program": "VASP 6.6.1", "run_in": "vdW-DF-cx", "as_run": ["VASP strained the relaxed crystal, in vdW-DF-cx."], "in_general": "The cell is strained slightly along each independent direction, its atoms are relaxed, and the elastic constants are read from the stresses, in the ground state's own method and magnetic order. The moduli are Hill's means for a dense polycrystal at 0 K. They say how a perfect crystal gives at first, and nothing of when it yields or breaks. Our DFT code, VASP or ABINIT gives the forces and stresses, and our own scripts fit the constants to them. Outside our DFT code they also relax the atoms, and they correct VASP's stress for its cutoff."}, "notes": ["VASP strained the relaxed crystal, in vdW-DF-cx."], "structure": {"cell": {"a": 4.253}, "sites": [["Cs", "1a", 0, 0, 0], ["Br", "1b", 0.5, 0.5, 0.5]], "relaxed_in": "vdW-DF-cx", "starting_structure": "a measured one from the Crystallography Open Database"}, "values": {"bulk_modulus_in_GPa": 16, "shear_modulus_in_GPa": 11, "Young's_modulus_in_GPa": 26}, "notes_on_the_results": {"notes": ["Elastic constants in GPa (atoms relaxed under strains of about 1%): C₁₁ = 31.2, C₁₂ = 7.8, C₄₄ = 9.9.", "A polycrystal, by Hill's mean: bulk modulus 15.6 GPa, shear modulus 10.6 GPa, Young's modulus 25.9 GPa, Poisson's ratio 0.22."]}, "run_times": {"this_calculation": ["The learned potential PET-OMat, finite-difference Hessian to precondition DFT's relaxation, 2 runs (2 atoms): 1 s each on 4 vCPUs (AMD EPYC).", "VASP, vdW-DF-cx relaxation in a fixed cell for the elastic constants, 2 runs (2 atoms, 256 k-points, 1 step): 15 to 19 s each on 16 vCPUs.", "Together these used 9.2 vCPU-minutes."]}}